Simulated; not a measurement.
{"formula": "Li4FeSnO6", "space_group": "C2", "property": "phonon spectrum", "method": {"name": "harmonic phonons by finite displacements in r²SCAN+U", "program": "Our DFT code for the forces and phonopy 4.13 for the interpolation, with our own scripts for the force constants and sums", "known_error": "In our tests of r²SCAN, 11 of 136 crystals with a measured structure had an imaginary mode, and in 7 crystals whose lowest mode was at 20i to 73i cm⁻¹, VASP's lay within 9 cm⁻¹ of it."}, "notes": ["The force constants are from frozen waves at 6 distinct wavevectors, on a superlattice that is at least 10 Å across.", "The LO–TO splitting is from Born charges and ε∞ found by perturbation theory in our DFT code with PBEsol+U, on the crystal as relaxed in PBEsol+U, with a U of 3.5 eV on Fe, so the longitudinal modes and the highest frequency are less sure than the rest.", "The optical frequencies at Γ are without the shift of the longitudinal modes.", "The zone's boundary is listed only where a wave doubles the cell.", "The dispersion's lines are in the reciprocal axes of the conventional cell, and run from Γ up to the wave that doubles the primitive cell. A point with * is interpolated, which is least sure for the lowest branches, and can make a real mode imaginary. At ζ = 0 the longitudinal modes have their shift for that direction.", "A negative frequency is an imaginary one.", "Wavevectors q are in the reciprocal axes of the conventional cell. After ≡ comes the shortest equivalent one.", "The values leave out spin–orbit coupling.", "The remaining notes are on the crystal's structure and ground state.", "In our tests on oxides, the gap in r²SCAN with a U missed measured ones by 0.5 eV on average, and was about as often too wide as too narrow.", "r²SCAN+U can choose the wrong magnetic order, or give one to a crystal that really has none."], "caution": "Some of these results are doubtful; see the notes after them.", "structure": {"cell": {"a": 5.093, "b": 9.041, "c": 5.077, "beta": 108.25}, "sites": [["Li", "2a", 0, 0, 0], ["Li", "2a", 0, 0.3109, 0], ["Li", "2a", 0, 0.6724, 0], ["Li", "2b", 0, 0.1564, 0.5], ["Fe", "2b", 0, 0.8258, 0.5], ["Sn", "2b", 0, 0.4958, 0.5], ["O", "4c", 0.2304, 0.83, 0.2795], ["O", "4c", 0.2298, 0.6612, 0.7389], ["O", "4c", 0.2472, 0.9759, 0.7393]], "relaxed_in": "r²SCAN+U (U = 2.5 eV on Fe)", "starting_structure": "a calculated one from the Open Quantum Materials Database"}, "values": {"has_imaginary_modes": true, "most_imaginary_frequency_cm-1": -183, "most_imaginary_at": "q = (0, 0, 1/2)", "highest_frequency_cm-1": 675, "optical_frequencies_at_gamma_cm-1": [-157, 148, 188, 205, 224, 233, 264, 266, 280, 285, 287, 296, 312, 333, 345, 352, 359, 373, 394, 402, 423, 436, 437, 466, 474, 486, 496, 535, 561, 566, 575, 610, 614], "highest_longitudinal_frequency_at_gamma_cm-1": 675, "frequencies_at_zone_boundary_cm-1": {"q = (0, 0, 1/2)": [-183, 77, 80, 134, 167, 179, 197, 240, 251, 260, 266, 270, 282, 304, 310, 325, 328, 351, 360, 365, 381, 386, 410, 422, 434, 461, 480, 481, 498, 507, 534, 559, 571, 591, 638, 644], "q = (1, 0, 0) ≡ (0, 1, 0)": [-172, 95, 123, 143, 183, 206, 213, 218, 227, 244, 251, 271, 276, 278, 299, 302, 337, 342, 359, 361, 364, 396, 422, 423, 456, 459, 478, 479, 496, 529, 548, 553, 567, 608, 621, 644], "q = (1/2, 1/2, 1/2)": [-103, 110, 119, 158, 176, 198, 217, 226, 227, 241, 257, 266, 274, 282, 291, 301, 306, 334, 341, 357, 372, 391, 404, 422, 432, 455, 468, 487, 506, 534, 546, 558, 587, 598, 617, 654], "q = (1/2, 1/2, 0)": [-45, 97, 133, 159, 181, 207, 225, 237, 244, 253, 258, 268, 283, 289, 297, 302, 319, 353, 364, 371, 379, 397, 400, 420, 431, 451, 475, 484, 504, 531, 534, 550, 573, 601, 623, 654], "q = (1, 0, 1/2) ≡ (0, 1, 1/2)": [61, 111, 135, 172, 179, 191, 222, 229, 242, 260, 261, 272, 280, 292, 307, 317, 318, 336, 349, 365, 383, 394, 399, 428, 434, 453, 468, 496, 520, 526, 534, 536, 596, 597, 622, 628]}, "dispersion_cm-1": {"(ζ, 0, 0)": {"ζ = 0": [-140, 0, 0, 0, 150, 199, 205, 227, 250, 264, 275, 280, 285, 288, 296, 313, 345, 346, 358, 373, 394, 400, 409, 428, 436, 448, 466, 483, 496, 512, 559, 561, 566, 608, 614, 650], "ζ = 1/2*": [-20, 102, 122, 166, 174, 207, 216, 238, 247, 255, 264, 266, 276, 289, 295, 311, 323, 351, 364, 366, 378, 394, 400, 416, 436, 451, 471, 486, 504, 533, 538, 550, 571, 604, 618, 657], "ζ = 1": [-172, 95, 123, 143, 183, 206, 213, 218, 227, 244, 251, 271, 276, 278, 299, 302, 337, 342, 359, 361, 364, 396, 422, 423, 456, 459, 478, 479, 496, 529, 548, 553, 567, 608, 621, 644]}, "(0, ζ, 0)": {"ζ = 0": [-157, 0, 0, 0, 148, 188, 222, 224, 233, 266, 273, 282, 287, 291, 312, 333, 345, 352, 359, 369, 386, 395, 402, 423, 437, 466, 474, 486, 495, 524, 535, 563, 575, 604, 610, 628], "ζ = 1/2*": [-156, 57, 78, 124, 153, 195, 212, 229, 235, 259, 260, 272, 280, 291, 295, 325, 326, 358, 361, 363, 370, 394, 411, 428, 442, 457, 463, 493, 506, 532, 541, 562, 564, 605, 616, 636], "ζ = 1": [-172, 95, 123, 143, 183, 206, 213, 218, 227, 244, 251, 271, 276, 278, 299, 302, 337, 342, 359, 361, 364, 396, 422, 423, 456, 459, 478, 479, 496, 529, 548, 553, 567, 608, 621, 644]}, "(0, 0, ζ)": {"ζ = 0": [-155, 0, 0, 0, 149, 188, 205, 233, 237, 264, 266, 280, 285, 288, 296, 314, 345, 349, 353, 373, 394, 401, 419, 431, 436, 453, 466, 474, 496, 530, 555, 561, 566, 603, 614, 622], "ζ = 1/4*": [-168, 53, 54, 103, 154, 181, 202, 234, 241, 257, 270, 276, 290, 297, 307, 309, 340, 353, 354, 372, 381, 397, 415, 424, 435, 455, 476, 481, 494, 518, 542, 562, 570, 595, 627, 636], "ζ = 1/2": [-183, 77, 80, 134, 167, 179, 197, 240, 251, 260, 266, 270, 282, 304, 310, 325, 328, 351, 360, 365, 381, 386, 410, 422, 434, 461, 480, 481, 498, 507, 534, 559, 571, 591, 638, 644]}}, "density_of_states": {"bin_width_cm-1": 40, "percent_of_modes": [0, 1, 4, 4, 5, 8, 11, 11, 8, 8, 8, 6, 6, 7, 5, 4, 2], "percent_imaginary": 2.4}, "mean_frequency_cm-1": null, "zero_point_energy_meV_per_atom": null, "vibrational_entropy_J_per_K_mol_atoms": null, "isochoric_heat_capacity_J_per_K_mol_atoms": null}, "ground_state": {"method": "r²SCAN+U", "program": "our DFT code", "energy_above_hull_meV_per_atom": 25, "magnetic_order": "antiferromagnetic"}, "notes_on_the_results": {"notes": ["There are imaginary modes at 5 of the 6 wavevectors that were calculated. The lowest calculated mode is 183i cm⁻¹ at q = (0, 0, 1/2). It has 79% of its kinetic energy on O and 16% on Li. So the crystal would distort at 0 K, unless zero-point motion prevents it. Heat can make such a structure stable, which harmonic phonons can't show.", "The sums over the modes don't count as values, since they need every mode to be real. With every imaginary mode, which is 2.4% of all, taken as a real one of the same size, the sums over the zone give a mean frequency of 357 cm⁻¹, a zero-point energy of 66.4 meV per atom, and at 298 K an entropy of 17.5 and a heat capacity of 19.2 J/(K·mol of atoms).", "The forces are those of its calculated antiferromagnetic order at 0 K."]}, "run_times": {"this_property": ["Our DFT code, r²SCAN+U single point, 172 runs (spin-polarised): from 25 s (24 atoms, 256 k-points) to 5.6 min (48 atoms, 128 k-points) on 16 vCPUs (Intel Xeon), summing to 3.8 h.", "Our DFT code, PBEsol+U single point, 12 runs (24 atoms, spin-polarised): from 9 s to 39 s (both of those: 24 k-points, light settings) on 4 vCPUs, summing to 4.5 min.", "Our DFT code, PBEsol+U single point, 2 runs (24 atoms, spin-polarised): 19 s (196 k-points) and 24 s (192 k-points) on 16 vCPUs (Intel Xeon).", "Our DFT code, PBEsol+U search for the lowest filling of the orbitals, 2 runs (24 atoms, 12 k-points, spin-polarised, light settings): 9 to 10 s each on 4 vCPUs (AMD EPYC).", "Our DFT code, PBEsol+U relaxation (24 atoms, 90 k-points, spin-polarised, 8 steps): 27 s on 16 vCPUs (Intel Xeon).", "Our DFT code, PBEsol+U single point with band energies, 3 runs (24 atoms, 196 k-points, spin-polarised): from 26 s (bands at 10 k-points) to 64 s (bands at 186 k-points) on 16 vCPUs (Intel Xeon), summing to 1.9 min.", "Our DFT code, PBEsol+U DFPT permittivity and Born charges with their ground state (24 atoms, 196 k-points, further k-points of its own for the field's response, spin-polarised): 1.9 min on 16 vCPUs (Intel Xeon).", "phonopy, phonon spectrum and thermal properties from given force constants (12 atoms): 6 s on 4 vCPUs (AMD EPYC).", "phonopy, phonon density of states from given force constants (12 atoms): 3 s on 4 vCPUs (AMD EPYC).", "phonopy, phonon dispersion from given force constants (12 atoms): 2 s on 4 vCPUs (Intel Xeon).", "Together these used 62 vCPU-hours."]}}